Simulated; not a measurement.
{"formula": "Pd5AgGa3", "space_group": "P6_3/mcm", "property": "Bader charges", "method": {"name": "r²SCAN, with Bader's analysis of the density", "program": "our DFT code", "known_error": "In our tests on over 100 crystals, our DFT code's and VASP's mean charges of an element differed by 0.01 e in the median, and by about 0.3 e at most, in perchlorates, where our DFT code's match a calculation with all the electrons."}, "notes": ["Sites are numbered by element in the order of the structure's list, and are given only where an element's atoms differ by 0.05 e or more.", "A Bader charge is not an oxidation state: in a salt it's usually smaller, and in an alloy it also counts how the atoms share the space.", "Our own script averages the atoms' charges, and gives any maximum of the density on a bond between two like atoms of a non-metal or metalloid to those atoms.", "Electrons between the atoms, as in an electride, count as an atom's unless the density has a maximum there."], "structure": {"cell": {"a": 7.502, "c": 5.52}, "sites": [["Pd", "4d", "1/3", "2/3", 0], ["Pd", "6g", 0.3183, 0, 0.25], ["Ag", "2b", 0, 0, 0], ["Ga", "6g", 0.6459, 0, 0.25]], "relaxed_in": "r²SCAN", "starting_structure": "a calculated one from the Alexandria database"}, "values": {"mean_charges_e": {"Pd": -0.37, "Ag": 0.03, "Ga": 0.61}, "charges_of_unlike_sites_e": {"Pd1": -0.26, "Pd2": -0.45}, "mean_basin_volumes_Å3": {"Pd": 16.5, "Ag": 15.3, "Ga": 12.2}}, "ground_state": {"method": "r²SCAN", "program": "our DFT code", "energy_above_hull_meV_per_atom": 57, "magnetic_order": "none"}, "run_times": {"this_property": ["Our DFT code, r²SCAN single point with Bader charges (18 atoms, 441 k-points): 72 s on 4 vCPUs (Intel Xeon)."]}}